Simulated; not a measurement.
{"series": "Ni(CH3N(CH3)CH2C(CH3)O)* → Ni* + CH3N(CH3)CH2C(CH3)O*, on the clean faces of conductors", "what_changes": "the face", "about": "These values are gathered from the members' own records, and the series may have further members that aren't given here. A pair of members is compared in the methods that have both. The methods disagree on it if two put it in opposite orders, each by more than any stated margin, and it's otherwise too close to tell if one is within that margin. Signs are counted likewise. A percentage is null where the mean size is within the margin. Agreement between methods doesn't show that they're right.", "quantities": [{"quantity": "the reaction's energy, in eV", "methods_and_checks": ["Plane-wave PAW DFT. rev-vdW-DF2 made the structures and vibrations, from starts that learned potentials proposed, and r²SCAN+rVV10, optB88-vdW and RPBE are single points on those structures. optB88-vdW is close kin to rev-vdW-DF2, so their agreement shows little, and RPBE has no dispersion, so it binds large fragments too weakly. A star marks what is adsorbed. Each fragment is alone in its cell on a clean face, where a film that grows is crowded and rough. Energies are electronic, with no zero-point energy unless they say so. Against 9 binding energies of H, O and small molecules on Ru, Rh and Ir, derived from measurements, the mean absolute error was 0.33 eV (29% of the mean size) in rev-vdW-DF2, 0.49 (43%) in r²SCAN+rVV10, 0.33 (29%) in optB88-vdW and 0.29 (25%) in RPBE. In rev-vdW-DF2, all of them were too strong. RPBE's error is mostly that of NH₃ and two alkanes, which it binds too weakly or not at all. In rev-vdW-DF2, 7 differences between them of over 0.2 eV (0.61 on average) were 25% off, and 100% had the right sign. So rev-vdW-DF2 missed our pass mark (0.2 eV and 25%, with differences under 50% off and 85% right in sign). Trends between faces are barely tested. No measured case had a halogen, a precursor or a large ligand, or was on Mo or a compound. In all 26 whole reactions that were checked against tabulated enthalpies (of metal halides, carbonyls and RuO₄), all four methods put the way from the gaseous precursor to the film too far uphill, by a mean 1.6 to 1.9 eV a molecule (47% to 57% of the mean size). Their spread doesn't show this error, and how it's shared among the steps is unknown."], "members": [{"member": "Ni(111)", "rev-vdW-DF2": 0.37, "r²SCAN+rVV10": 0.16, "optB88-vdW": 0.4, "RPBE": 1.12}, {"member": "NiAl(100)", "rev-vdW-DF2": -0.38, "r²SCAN+rVV10": -0.29, "optB88-vdW": -0.42, "RPBE": -0.32}, {"member": "NiAl(110)", "rev-vdW-DF2": 0.29, "r²SCAN+rVV10": 0.41, "optB88-vdW": 0.29}, {"member": "NiSi(010)", "rev-vdW-DF2": -0.21, "r²SCAN+rVV10": -0.26, "optB88-vdW": -0.19, "RPBE": -0.16}, {"member": "NiSi(111)", "rev-vdW-DF2": -0.35, "r²SCAN+rVV10": -0.46, "optB88-vdW": -0.3, "RPBE": -0.16}, {"member": "NiSi₂(111)", "rev-vdW-DF2": 0.12, "r²SCAN+rVV10": 0.06, "optB88-vdW": 0.13, "RPBE": 0.17}, {"member": "Ni₂Al₃(10-11)", "rev-vdW-DF2": -0.29, "r²SCAN+rVV10": -0.16, "optB88-vdW": -0.31, "RPBE": -0.24}, {"member": "δ-Ni₂Si(100)", "rev-vdW-DF2": 0.07, "r²SCAN+rVV10": 0.12, "optB88-vdW": 0.05, "RPBE": 0.02}]}, {"quantity": "the barrier, as the rise from the reactants to the highest of them, the top and the products, in eV", "methods_and_checks": ["Plane-wave PAW DFT. rev-vdW-DF2 made the structures and vibrations, from starts that learned potentials proposed, and r²SCAN+rVV10, optB88-vdW and RPBE are single points on those structures. optB88-vdW is close kin to rev-vdW-DF2, so their agreement shows little, and RPBE has no dispersion, so it binds large fragments too weakly. A star marks what is adsorbed. Each fragment is alone in its cell on a clean face, where a film that grows is crowded and rough. Energies are electronic, with no zero-point energy unless they say so. Against 15 barriers of small molecules on Ru, Rh, Ir and NiAl, derived from measurements (three are those of functionals that match molecular beams, one of them RPBE), the mean absolute error was 0.41 eV (46% of the mean size) in rev-vdW-DF2, 0.50 (55%) in r²SCAN+rVV10, 0.35 (39%) in optB88-vdW and 0.16 (18%) in RPBE. On average rev-vdW-DF2 put the 7 from the gas 0.56 eV (77%) too low, the 5 splittings on the surface 0.29 eV (31%) too low and the 3 recombinations 0.28 eV (22%) too high. In rev-vdW-DF2, 29 differences between them of over 0.2 eV (0.87 on average) were 58% off, and 86% had the right sign. So rev-vdW-DF2 missed our pass mark (0.2 eV and 25%, with differences under 50% off and 85% right in sign). RPBE met it. Trends between faces are barely tested. No measured case had a halogen, a precursor or a large ligand, or was on Mo or a silicide. In all 26 whole reactions that were checked against tabulated enthalpies (of metal halides, carbonyls and RuO₄), all four methods put the way from the gaseous precursor to the film too far uphill, by a mean 1.6 to 1.9 eV a molecule (47% to 57% of the mean size). Their spread doesn't show this error, and how it's shared among the steps is unknown."], "members": [{"member": "Ni(111)", "rev-vdW-DF2": 0.68, "r²SCAN+rVV10": 0.35, "optB88-vdW": 0.71, "RPBE": 1.53}, {"member": "NiAl(100)", "r²SCAN+rVV10": 0.56, "optB88-vdW": 0.5, "RPBE": 0.65}, {"member": "NiAl(110)", "r²SCAN+rVV10": 1.09, "RPBE": 1.48}, {"member": "NiSi(010)", "rev-vdW-DF2": 0.67, "r²SCAN+rVV10": 0.73, "optB88-vdW": 0.62, "RPBE": 0.61}, {"member": "NiSi(111)", "rev-vdW-DF2": 0.74, "r²SCAN+rVV10": 0.76, "optB88-vdW": 0.75, "RPBE": 0.8}, {"member": "NiSi₂(111)", "note": "The top moves an atom of the slab by 0.82 Å, so it doesn't simply lie on the face as that was cut. ", "rev-vdW-DF2": 0.62, "r²SCAN+rVV10": 0.68, "optB88-vdW": 0.56, "RPBE": 0.5}, {"member": "Ni₂Al₃(10-11)", "note": "On a rigid slab the saddle has no imaginary mode, so its lowest one is left out of the rates. The minimum just after the top lies 0.36 eV below the products apart, so the way back from there is that much higher. ", "r²SCAN+rVV10": 0.85, "optB88-vdW": 0.81, "RPBE": 0.99}, {"member": "δ-Ni₂Si(100)", "note": "On the lowest proposed path DFT found no saddle, and its start relaxed straight to the products. ", "rev-vdW-DF2": 0.4, "r²SCAN+rVV10": 0.49, "optB88-vdW": 0.35, "RPBE": 0.27}]}]}